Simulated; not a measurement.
{"formula": "Rh9IrZn2", "space_group": "P4/mmm", "property": "relaxed structure and formation energy", "method": {"name": "r²SCAN", "program": "dft", "known_error": "On alloys and other crystals with few anions or none in our tests, it missed measured formation enthalpies by 0.05 eV per atom and volumes by 1.5% on average. Its competing phases and elements may have used any of our builds. Put on one zero, their energies agreed within 0.13 meV per atom in nine of ten, but about one magnetic run in fifty ended in another state."}, "notes": ["A learned potential took the relaxation's first steps, and DFT finished it. No distortion of lower symmetry was looked for, except any that an order of spins or orbitals brings, so the crystal may be unstable against one.", "The values with spin–orbit coupling rest on a further run, with no atom moved. All the others leave it out.", "The hull is built from a list of measured and predicted phases of these elements, in the same method. Most of those were relaxed by a learned potential and then loosely by DFT, which in a few left the potential's cell as it was.", "In our tests the cohesive energies of 22 transition metals missed by 0.4 eV per atom on average, and a compound carries its elements' errors in proportion.", "The states at the Fermi level are averaged over about 0.1 eV.", "A label such as Rh1 counts that element's sites, in the structure's order.", "The formation energy is relative to fcc Rh, fcc Ir and hcp Zn.", "Our list of phases has no other structure of this formula, so none was compared."], "structure": {"cell": {"a": 3.8, "c": 11.403}, "sites": [["Rh", "1a", 0, 0, 0], ["Rh", "2e", 0, 0.5, 0.5], ["Rh", "2g", 0, 0, 0.3334], ["Rh", "4i", 0, 0.5, 0.1648], ["Ir", "1c", 0.5, 0.5, 0], ["Zn", "2h", 0.5, 0.5, 0.335]], "relaxed_in": "r²SCAN", "before_relaxation": {"source": "a calculated one from the Alexandria database", "space_group": "P4/mmm", "cell": {"a": 3.841, "c": 11.525}, "sites": [["Rh", "1a", 0, 0, 0], ["Rh", "2e", 0, 0.5, 0.5], ["Rh", "2g", 0, 0, 0.333], ["Rh", "4i", 0, 0.5, 0.1646], ["Ir", "1c", 0.5, 0.5, 0], ["Zn", "2h", 0.5, 0.5, 0.3351]]}}, "values": {"formation_energy_eV_per_atom": -0.104, "energy_above_hull_meV_per_atom": 49, "cohesive_energy_eV_per_atom": 5.02, "band_gap_eV": 0.0, "states_at_fermi_level_per_eV_per_atom": 1.03, "unenhanced_sommerfeld_coefficient_mJ_per_K2_per_mol_of_atoms": 2.43, "density_g_per_cm3": 12.6, "volume_Å3_per_atom": 13.72, "magnetic_order": "none", "formation_energy_with_spin_orbit_eV_per_atom": -0.106, "band_gap_with_spin_orbit_eV": 0.0, "states_at_fermi_level_with_spin_orbit_per_eV_per_atom": 1.02, "dimensions_of_bonding": 3, "is_polar": false, "nearest_neighbours_Å": {"Rh–Ir": 2.67, "Rh–Rh": 2.67, "Rh–Zn": 2.67}, "neighbours": {"Rh1": "8 Rh at 2.67 Å and 4 Ir at 2.69 Å [cuboctahedron]", "Rh2": "4 Zn at 2.67 Å and 8 Rh at 2.69 Å [cuboctahedron]", "Rh3": "8 Rh (4 at 2.69 and 4 at 2.70 Å) and 4 Zn at 2.69 Å [cuboctahedron]", "Rh4": "8 Rh (2 at 2.67, 4 at 2.69 and 2 at 2.70 Å), 2 Ir at 2.67 Å and 2 Zn at 2.72 Å [cuboctahedron]", "Ir": "12 Rh (8 at 2.67 and 4 at 2.69 Å) [cuboctahedron]", "Zn": "12 Rh (4 at 2.67, 4 at 2.69 and 4 at 2.72 Å) [cuboctahedron]"}, "shortest_distances_of_other_pairs_Å": {"Zn–Zn": 3.76, "Ir–Ir": 3.8, "Ir–Zn": 3.82}, "lowest_mixture_of_other_formulas": [{"formula": "Rh4Ir", "space_group": "I4/m", "share_of_atoms": 0.417, "formation_energy_eV_per_atom": -0.018, "structure_is_from": "Alexandria"}, {"formula": "RhZn", "space_group": "Pm-3m", "share_of_atoms": 0.333, "formation_energy_eV_per_atom": -0.436, "structure_is_from": "the Materials Project"}, {"formula": "Rh", "share_of_atoms": 0.25}], "energy_above_that_mixture_meV_per_atom": 49}, "notes_on_the_results": {"notes": ["No lower state came from starting with parallel or opposed spins."]}, "run_times": {"relaxation_and_ground_state": ["The learned potential PET-MAD, first guess at the structure, which DFT may not use (12 atoms): 11 s on 4 vCPUs (AMD EPYC).", "r²SCAN single point, 23 runs (12 atoms): from 6 s (243 k-points, light settings) to 46 s (243 k-points, spin-polarised, light settings) on 4 vCPUs, summing to 7.8 min.", "r²SCAN relaxation, 2 runs (12 atoms, 4 steps): 9 s (256 k-points) and 19 s (486 k-points) on 16 vCPUs.", "r²SCAN single point with band energies (12 atoms, 256 k-points, bands at 126 k-points): 15 s on 16 vCPUs (Intel Xeon).", "r²SCAN single point with density of states (12 atoms, 128 k-points, 1,024-point k-mesh for the density of states): 32 s on 4 vCPUs (Intel Xeon).", "r²SCAN+SOC single point with density of states (12 atoms, 128 k-points, 1,024-point k-mesh for the density of states): 28 s on 16 vCPUs (AMD EPYC).", "Together these used 53 vCPU-minutes."]}}